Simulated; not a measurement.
{"material": "amorphous Ge₈₆Ti₁₄ oxide", "nominal_atomic_percent": {"Ge": 28.67, "O": 66.67, "Ti": 4.67}, "how_its_cells_were_made": "The learned potential PET-MAD-S 1.6 cooled 6 melts of about 100 atoms (starting temperature 3300 to 3900 K) at 73 to 87 K/ps, with its pressure corrected to DFT's, to 45% of their starting temperature, and then to 300 K in a few ps. VASP, in r²SCAN+rVV10 without spin, then relaxed each glass's atoms and volume at 0 K. Springs kept the hot anions from pairing. So fast a quench leaves more disorder than a real glass has, and the composition may really crystallise or unmix.", "cell": "Number 1 of 6. One cell's values scatter about the glass's.", "atoms_in_the_cell": {"Ge": 29, "O": 68, "Ti": 5}, "structure": {"method": "A learned potential's quench, last relaxed in r²SCAN+rVV10 by our DFT code.", "cubic_cell_side_angstrom": 11.89, "positions_angstrom": {"Ge": [[4.83, 11.64, 6.94], [5.86, 0.39, 11.67], [10.85, 10.77, 1.37], [10.97, 1.3, 11.11], [9.08, 8.9, 11.48], [9.95, 4.99, 5.44], [0.89, 0.96, 2.86], [2.84, 11.42, 4.6], [3.57, 2.25, 1.51], [5.89, 0.35, 4.08], [4.3, 1.58, 9.41], [3.27, 4.48, 8.98], [5.37, 8.63, 7.18], [0.47, 3.64, 4.08], [9.32, 9.16, 8.32], [7.93, 6.96, 6.65], [0.82, 4.7, 6.82], [3.29, 6.58, 6.58], [1.97, 9.19, 11.37], [3.44, 7.88, 1.89], [11.27, 11.47, 8.49], [5.7, 4.68, 6.91], [7.32, 3.28, 4.74], [8.57, 11.84, 3.13], [1.67, 0.24, 10.23], [5.96, 3.94, 2.2], [9.81, 11.06, 5.95], [3.81, 5.14, 0.36], [11.53, 7.71, 0.76]], "O": [[3.83, 8.23, 6.38], [4.85, 4.08, 8.29], [0.68, 8.02, 11.28], [6.09, 11.84, 5.76], [6.81, 1.85, 3.86], [7.14, 5.58, 7.35], [4.77, 1.19, 0.86], [6.89, 11.29, 3.01], [11.18, 0.52, 0.78], [1.74, 0.87, 4.4], [6.25, 3.25, 6.1], [2.68, 9.25, 1.09], [2.99, 6.62, 0.73], [5.48, 10.58, 11.71], [0.28, 6.44, 1.73], [1.26, 10.78, 11.27], [2.14, 1.26, 1.67], [10.97, 9.73, 8.57], [3.24, 6.28, 8.34], [5.31, 7.67, 11.3], [0.77, 1.67, 10.72], [0.09, 11.3, 2.79], [3.83, 5.44, 10.49], [0.16, 7.73, 4.19], [9.44, 10.55, 2.39], [3.29, 11.2, 6.24], [8.7, 10.2, 7.04], [6.74, 8.17, 6.18], [3.24, 2.89, 9.8], [7.1, 3.24, 1.08], [11.14, 4.96, 4.12], [5.08, 8.42, 2.08], [1.61, 4.25, 8.29], [7.7, 8.88, 0.63], [5.36, 10.24, 7.83], [9.02, 1.47, 2.38], [8.46, 9.1, 9.85], [11.74, 2.34, 3.11], [0.87, 3.3, 5.75], [7.55, 0.56, 0.23], [1.71, 6.06, 6.0], [11.62, 9.13, 1.87], [3.05, 8.71, 10.08], [6.85, 4.54, 3.59], [10.25, 10.17, 11.69], [4.54, 3.03, 2.77], [4.56, 5.57, 5.9], [3.0, 3.61, 0.55], [1.99, 9.96, 4.15], [1.71, 4.6, 3.36], [9.95, 7.43, 0.07], [9.78, 2.51, 11.51], [5.31, 5.26, 1.23], [2.68, 7.28, 3.32], [9.16, 7.53, 7.74], [8.99, 3.51, 5.24], [5.85, 1.32, 10.18], [4.23, 0.03, 3.61], [10.98, 5.07, 6.89], [10.94, 10.03, 5.11], [5.49, 7.67, 8.63], [10.76, 0.24, 6.96], [4.57, 1.26, 7.73], [8.92, 0.15, 4.84], [8.87, 6.35, 5.28], [10.35, 0.4, 9.74], [1.1, 11.71, 8.62], [3.39, 0.26, 10.16]], "Ti": [[5.92, 8.97, 0.53], [0.24, 9.49, 3.87], [8.41, 2.04, 0.78], [1.09, 6.38, 3.36], [4.24, 7.36, 9.89]]}}, "density": {"method": "The volume that VASP's r²SCAN+rVV10 gave after the learned potential's quench.", "known_error": "It was 4% from the measured density (root mean square) in 45 oxide glasses and dense films.", "g_per_cm3": 3.39}, "thermal_conductivity": {"method": "Calculated by the harmonic theory of Allen and Feldman, in r²SCAN+rVV10 without spin, by our plane-wave PAW DFT code. That relaxed the cell's atoms again at its volume, to 0.003 eV/Å, and found its force constants by perturbation theory, at 500 eV and Γ. They were interpolated to 4×4×4 wavevectors, with the long-ranged forces of the Born charges. A mode's diffusivity sums its couplings to the others by the heat flux, and we gave that sum's delta function a Gaussian's standard deviation of 1.1 meV, which is four spacings of the lower half of the modes. The modes have Bose–Einstein statistics, and the structure is frozen at every temperature. Anharmonicity, the long free paths of sound waves, any electrons' heat and a film's interfaces are left out.", "known_error": "It usually reads low, and it failed its check on films. For about 55 bulk oxide glasses at room temperature, it gave a median 0.8 of the measured value, and 0.65 to 1.1 for eight in ten. About a quarter of those were measured as diffusivities, which we multiplied by our own heat capacities. For 19 oxide and nitride films the median was 0.8 too, but that range was 0.5 to 1.6, and it predicted the changes between one laboratory's films no better than assuming none. In–Zn and In–Ga–Zn oxides read 0.45 to 0.75, and no oxide of Hf or Zr could be checked. Other temperatures are nearly unchecked, and the cold values can be much lower still, as Si₃N₄'s was at 100 K.", "at_300_k_w_per_m_k": 0.524, "along_x_y_and_z_at_300_k_w_per_m_k": [0.591, 0.47, 0.51], "by_temperature_w_per_m_k": {"100 K": 0.316, "150 K": 0.401, "200 K": 0.455, "250 K": 0.494, "300 K": 0.524, "400 K": 0.564, "500 K": 0.589, "600 K": 0.605}}, "dielectric_response": {"method": "Perturbation theory in r²SCAN+rVV10 by our DFT code, on a shifted 2×2×2 mesh, with the ions' part from the harmonic modes at Γ. One soft mode can dominate that part in a cell.", "known_error": "These weren't themselves checked against measurements. In 356 oxide cells both constants were a median 2% above those of a method in VASP, whose static constant erred by about 25% against measured oxides. That one was 1.6 to 1.8 times too high for five of nine films with much La or Zr, and only 0.4 to 0.6 of the four highest measured constants, those of Nb₂O₅, SrTa₂O₆, LaLuO₃ and a bismuth borate.", "electronic_dielectric_constant": 2.7, "static_dielectric_constant": 5.88, "mean_born_charges_e": {"Ge": 3.31, "O": -1.71, "Ti": 4.03}}, "run_times": ["r²SCAN+rVV10 relaxation, perturbation theory with a field and Allen–Feldman sums in our DFT code (102 atoms): 802 s on 16 vCPUs (AMD EPYC)."]}